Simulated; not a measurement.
{"series": "recombinative desorption, as the site changes (reaction: Cl* + H* → HCl(g); crystal: Si₀.₇₅Ge₀.₂₅; face: (001)-2×1; cover of the other sites: H; site's atoms: Ge and Ge; strain: that of growth on Si)", "what_changes": "the site", "about": "These values are gathered from the members' own records, and the series may have further members that aren't given here. A pair of members is compared in the methods that have both. The methods disagree on it if two put it in opposite orders, each by more than any stated margin, and it's otherwise too close to tell if one is within that margin. Signs are counted likewise. A percentage is null where the mean size is within the margin. Agreement between methods doesn't show that they're right.", "quantities": [{"quantity": "the reaction energy, in eV", "methods_and_checks": [{"for": ["at neighbouring atoms of two dimers in one row (Ge–Cl and Ge–H)"], "about": "Plane-wave PAW DFT on slabs in the DFT code, with no zero-point terms. A learned potential proposed the structures, r²SCAN+rVV10 converged them, and any other method is a single point on those. This sort of step missed our check against measurements. Against 6 measured barriers to the desorption of H₂ from Si, Ge and diamond, and of HCl and HBr from Ge, with zero-point terms added and the lowest of our mechanisms for each, r²SCAN+rVV10 was off by 0.33 eV on average (15% of their mean size), and too high in 4. On the same structures the error was 0.34 eV (15%) in HSE06-D3(BJ), 0.43 eV (19%) in rev-vdW-DF2, 0.49 eV (21%) in RPBE. Of 8 differences over 0.3 eV between those cases, r²SCAN+rVV10 had the right sign in 8, and was off by 0.63 eV (39%) on average. Most of the references rest on desorption peaks with an assumed prefactor, and are uncertain by about 15%. The largest misses, on diamond, are each for one mechanism. RPBE has no dispersion term, so can put a state that dispersion binds, as it does a large adsorbed molecule, far too high. The methods' agreement is therefore also counted without it."}, {"for": ["at the two atoms of one dimer (Ge–Cl and Ge–H)"], "about": "Plane-wave PAW DFT on slabs in the DFT code, with no zero-point terms. A learned potential proposed the structures, r²SCAN+rVV10 converged them, and any other method is a single point on those. This sort of step missed our check against measurements. Against 6 measured barriers to the desorption of H₂ from Si, Ge and diamond, and of HCl and HBr from Ge, with zero-point terms added and the lowest of our mechanisms for each, r²SCAN+rVV10 was off by 0.33 eV on average (15% of their mean size), and too high in 4. On the same structures the error was 0.34 eV (15%) in HSE06-D3(BJ), 0.43 eV (19%) in rev-vdW-DF2, 0.49 eV (21%) in RPBE. Of 8 differences over 0.3 eV between those cases, r²SCAN+rVV10 had the right sign in 8, and was off by 0.63 eV (39%) on average. Most of the references rest on desorption peaks with an assumed prefactor, and are uncertain by about 15%. The largest misses, on diamond, are each for one mechanism. RPBE has no dispersion term, so can put a state that dispersion binds, as it does a large adsorbed molecule, far too high. The methods' agreement is therefore also counted without it. A value “on a cluster” is a hybrid's on the slab, corrected to the named method on a cluster that is cut from it, and so isn't independent of that hybrid's."}], "members": [{"member": "at neighbouring atoms of two dimers in one row (Ge–Cl and Ge–H)", "r²SCAN+rVV10": 2.42, "HSE06-D3(BJ)": 2.45, "rev-vdW-DF2": 2.25, "RPBE": 1.94}, {"member": "at the two atoms of one dimer (Ge–Cl and Ge–H)", "r²SCAN+rVV10": 2.17, "CCSD(T) on a cluster": 2.15, "HSE06-D3(BJ)": 2.15, "rev-vdW-DF2": 1.83, "RPBE": 1.52, "ωB97M-V": 2.26}], "agreement": {"margin": 0.03, "all methods but RPBE and CCSD(T) on a cluster": {"on_each_member's_sign": {"agree": 2, "disagree": 0}, "on_each_pair's_order": {"agree": 1, "disagree": 0}}, "all methods": {"on_each_member's_sign": {"agree": 2, "disagree": 0}, "on_each_pair's_order": {"agree": 1, "disagree": 0}}, "HSE06-D3(BJ) against r²SCAN+rVV10": {"on_each_member's_sign": {"agree": 2, "disagree": 0}, "on_each_pair's_order": {"agree": 1, "disagree": 0}, "mean_difference": 0.005, "mean_absolute_difference_as_percent_of_the_mean_size": 1.1, "mean_absolute_difference_in_changes_between_members_as_percent_of_their_mean_size": 20.0}, "rev-vdW-DF2 against r²SCAN+rVV10": {"on_each_member's_sign": {"agree": 2, "disagree": 0}, "on_each_pair's_order": {"agree": 1, "disagree": 0}, "mean_difference": -0.255, "mean_absolute_difference_as_percent_of_the_mean_size": 11.1, "mean_absolute_difference_in_changes_between_members_as_percent_of_their_mean_size": 68.0}, "RPBE against r²SCAN+rVV10": {"on_each_member's_sign": {"agree": 2, "disagree": 0}, "on_each_pair's_order": {"agree": 1, "disagree": 0}, "mean_difference": -0.565, "mean_absolute_difference_as_percent_of_the_mean_size": 24.6, "mean_absolute_difference_in_changes_between_members_as_percent_of_their_mean_size": 68.0}}}]}